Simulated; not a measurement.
{"formula": "Zr2FePtBi2", "space_group": "I-42d", "property": "effective masses", "method": {"name": "r²SCAN without spin–orbit coupling or phonons, as the bare bands' conductivity masses, averaged over each edge's carriers at 300 K", "program": "The DFT code and BoltzTraP2 26.3.1", "known_error": "We have no test on the edges of a gap that may lie between d levels, whose masses depend strongly on the functional."}, "notes": ["A carrier's mass is the harmonic mean over directions.", "The distance to the next band is the least at one k-point, among the states within 0.1 eV of the edge.", "A density-of-states mass gives the effective density of states at 300 K, and can lie under the conductivity mass where a band isn't parabolic.", "Spin–orbit coupling splits a degenerate valence top, and can make the holes' density-of-states mass lighter.", "Coordinates of k are in the reciprocal axes of the conventional cell.", "The remaining notes are on the crystal's structure and ground state.", "r²SCAN puts the magnetic metals Cr, Fe and Co too low in energy beside many of their compounds, so one that has been made can seem unstable, most of all where that element is among its competing phases."], "caution": "The crystal's structure or ground state is in some doubt; see the notes after the results.", "structure": {"cell": {"a": 6.374, "c": 12.62}, "sites": [["Zr", "8d", 0.2437, 0.25, 0.125], ["Fe", "4a", 0, 0, 0], ["Pt", "4b", 0, 0, 0.5], ["Bi", "8d", 0.7707, 0.25, 0.125]], "relaxed_in": "r²SCAN", "starting_structure": "a calculated one from the Open Quantum Materials Database"}, "values": {"electron_mass_mₑ": 0.43, "electron_masses_by_direction_mₑ": {"in the ab plane": 0.44, "along c": 0.42}, "electron_density_of_states_mass_mₑ": 0.36, "effective_density_of_conduction_states_at_300_K_per_cm3": 5.4e+18, "conduction_bottom_at": "Γ", "distance_to_the_next_conduction_band_eV": 0.09, "hole_mass_mₑ": 1.7, "hole_masses_by_direction_mₑ": {"in the ab plane": 1.2, "along c": 8.6}, "hole_density_of_states_mass_mₑ": 4.8, "effective_density_of_valence_states_at_300_K_per_cm3": 2.7e+20, "valence_top_at": "zone-boundary point k = (0.5, 0.5, 0)", "distance_to_the_next_valence_band_eV": 0.0}, "ground_state": {"method": "r²SCAN", "program": "dft", "energy_above_hull_meV_per_atom": 71, "magnetic_order": "none"}, "notes_on_the_results": {"notes": ["Two bands meet at the valence top.", "The remaining notes are on the crystal's structure and ground state.", "Spin–orbit coupling narrows the gap in r²SCAN little, if at all. In our tests on such compounds of Pb, Bi or Po, that gap was typically 20 to 30% narrower than HSE06's, which may itself be too wide."]}, "run_times": {"this_property": ["r²SCAN single point with band energies, 2 runs (12 atoms, 5×5×5 k-mesh): 24 s (bands at 16 k-points) and 35 s (bands at 27 k-points) on 4 vCPUs (AMD EPYC).", "r²SCAN single point with band energies, 4 runs (12 atoms, 5×5×5 k-mesh): from 19 s (bands at 320 k-points) to 31 s (bands at 224 k-points) on 16 vCPUs (AMD EPYC), summing to 1.7 min.", "BoltzTraP2, band interpolation and Boltzmann transport (12 atoms, 8 bands, 393 irreducible k-points): 11 s on 4 vCPUs (Intel Xeon).", "Together these used 31 vCPU-minutes."]}}